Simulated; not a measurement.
{"fragment": "Hacac", "formula": "C5H8O2", "abbreviations": {"Hacac": "acetylacetone (enol), C5H8O2"}, "face": "θ-CuAl₂(001)", "about": "Part of a network of reactions for the thermal atomic layer deposition of CuAl2 on itself. The slab was cut from the crystal at rev-vdW-DF2's lattice (a = 6.044, c = 4.870 Å), and is 7.1 Å thick, with its lowest 55% of atoms held and Al outermost. In rev-vdW-DF2 it had the lowest surface energy of 29 endings of 9 low-index faces that aren't polar, each in its smallest cell, at chemical potentials midway between those of the film's equilibria with its two neighbouring solids. In rev-vdW-DF2's tests of this slab with Cl, CO and an adatom, a finer k-mesh than the energies' moved an energy of adsorption by up to 0.07 eV (5.8%), a wider cell (where the site was the same) by 0.02 eV (1.8%), and more held layers by 0.10 eV (8.0%), where the percentages are of those energies' mean size. The film is taken to be this form of the crystal, though it may grow in another, or be amorphous.", "method": "Plane-wave PAW DFT. rev-vdW-DF2 made the structures and vibrations, from starts that learned potentials proposed, and r²SCAN+rVV10, optB88-vdW and RPBE are single points on those structures. optB88-vdW is close kin to rev-vdW-DF2, so their agreement shows little, and RPBE has no dispersion, so it binds large fragments too weakly. A star marks what is adsorbed. Each fragment is alone in its cell on a clean face, where a film that grows is crowded and rough. Energies are electronic, with no zero-point energy unless they say so. The slab is Al64Cu24, with its lowest 48 atoms held, in a cell of 1.46 nm² by 25 Å, with a dipole correction. Its k-mesh is 3×3 for structures and 3×3 for energies, which are extrapolated from a Gaussian smearing of 0.2 eV. Each energy had a search for lower electronic states. rev-vdW-DF2's also tested for a magnet, and the other methods have spin only where it found one. Free molecules and solids were relaxed in rev-vdW-DF2 too, in cells and meshes of their own, and each method has one cutoff for them and the slab. Atoms count as bonded within 1.22 times the sum of their covalent radii plus 0.1 Å, and hollows of different stacking aren't told apart. Wavenumbers are with the slab held still, so by the reduced mass the stretch of a bond to one of its atoms is too low, by up to about half where that atom is much the lighter.", "search": "The learned potential PET-MAD relaxed 64 starts, which were made by docking it at random sites. It then tried 32 changes to the lowest. Another learned potential relaxed 96 more starts. DFT relaxed 5 of the proposed structures.", "known_errors": ["Against 9 binding energies of H, O and small molecules on Ru, Rh and Ir, derived from measurements, the mean absolute error was 0.33 eV (29% of the mean size) in rev-vdW-DF2, 0.49 (43%) in r²SCAN+rVV10, 0.33 (29%) in optB88-vdW and 0.29 (25%) in RPBE. In rev-vdW-DF2, all of them were too strong. RPBE's error is mostly that of NH₃ and two alkanes, which it binds too weakly or not at all. In rev-vdW-DF2, 7 differences between them of over 0.2 eV (0.61 on average) were 25% off, and 100% had the right sign. So rev-vdW-DF2 missed our pass mark (0.2 eV and 25%, with differences under 50% off and 85% right in sign). Trends between faces are barely tested. No measured case had a halogen, a precursor or a large ligand, or was on Mo or a compound.", "A random 75 early fragments were searched again, about three times as hard and from another seed. In rev-vdW-DF2 that found a state over 0.1 eV lower (3% of a mean formation energy) in 6 of them, by at most 0.8 eV. The larger ones among them had had about 50 to 65 starts on PET-MAD, where later ones have 112."], "first_starts_that_became_something_else_on_PET-MAD": {"CH3CH(O)CHC(CH3)O*": 1, "CH3CCHCCH3* + OH* + O*": 1}, "adsorption_energy_eV": {"reaction": "Hacac(g) → Hacac*", "rev-vdW-DF2": -2.0, "r²SCAN+rVV10": -2.1, "optB88-vdW": -2.18, "RPBE": -0.76, "range": "1.42 eV, 81% of their mean size (0.18 eV without RPBE)", "signs": "agree"}, "formation_energy_eV": {"reaction": "5 CH4(g) + 2 H2O(g) → Hacac* + 8 H2(g)", "rev-vdW-DF2": 3.29, "r²SCAN+rVV10": 3.92, "optB88-vdW": 3.05, "RPBE": 5.35, "range": "2.30 eV, 59% of their mean size (0.87 eV without RPBE)", "signs": "agree"}, "desorption": {"about": "Whole, by detailed balance with an ideal gas, assuming that every collision sticks with no barrier, on 15 sites a nm². It may react sooner. The adsorbate's atoms vibrate harmonically on a rigid slab, with imaginary modes and those under 50 cm⁻¹ raised to that, which understates the entropy of what is loosely bound.", "°C": [200, 300, 400], "rev-vdW-DF2_zero_point_change_on_adsorbing_eV": 0.01, "free_energy_of_adsorption_at_10_Pa_eV": {"rev-vdW-DF2": [-0.49, -0.18, 0.13], "r²SCAN+rVV10": [-0.59, -0.28, 0.03], "optB88-vdW": [-0.66, -0.35, -0.05]}, "log10_rate_constant_per_s": {"rev-vdW-DF2": [-1.3, 2.3, 4.8], "r²SCAN+rVV10": [-2.4, 1.4, 4.0], "optB88-vdW": [-3.2, 0.8, 3.5], "range": [1.9, 1.5, 1.3]}, "unbound_at_this_structure_or_too_weakly_bound_for_a_rate_in": ["RPBE"]}, "in_rev-vdW-DF2": {"bonded": "O to 1 Al (×2); C to 1 Al", "bonds_to_the_slab_Å": {"O6–Al(s)": [1.84], "C9–Al(s)": [2.12], "O14–Al(s)": [1.94]}, "own_bonds_Å": {"C1–C5": 1.5, "C5–O6": 1.37, "C5–C7": 1.37, "C7–C9": 1.49, "C9–C10": 1.52, "C9–O14": 1.52}, "bader_charge_e": -1.64, "bader_charges_e": {"C1": 0.03, "C5": 0.48, "O6": -1.35, "C7": -0.1, "C9": -0.17, "C10": 0.04, "O14": -1.23}, "work_function_eV": {"clean": 4.06, "with_it": 3.75}, "largest_move_of_a_slab_atom_Å": 0.49, "wavenumbers_cm-1": "81 93 121 151 187 192 227 234 252 294 361 382 417 453 501 568 665 693 797 844 889 922 991 1002 1006 1060 1134 1161 1291 1348 1351 1403 1406 1418 1424 1437 1559 2910 2911 2914 2966 2979 2999 3027 3072", "poses_and_their_eV_above_it_on_the_structures_mesh": [["O to 1 Al (×2); C to 1 Al", 0.0], ["O to 2 Al; C to 1 Al; O to 1 Al", 0.08], ["O to 1 Al (×2); C to 1 Al", 0.08], ["C to 2 Al; O to 2 Al; C to 1 Al (×2); O to 1 Al", 0.11], ["C to 1 Al (×3); O to 2 Al; O to 1 Al", 0.32]], "structure_Å": "C1 0.00 0.00 3.37; H2 -0.83 -0.36 2.73; H3 -0.23 1.02 3.70; H4 0.04 -0.67 4.24; C5 1.30 -0.07 2.64; O6 1.59 -1.29 2.10; C7 2.22 0.94 2.64; H8 1.93 1.87 3.14; C9 3.64 0.91 2.19; C10 4.58 1.49 3.23; H11 5.63 1.44 2.88; H12 4.34 2.55 3.41; H13 4.51 0.95 4.19; O14 4.06 -0.54 2.00; H15 3.22 -1.08 2.17; Al(s) 1.48 -1.77 0.32; Al(s) 3.70 1.93 0.34; Al(s) 4.63 -0.84 0.18"}, "run_times": ["a search for a fragment's poses with the learned potential PET-MAD (103 atoms): 387 s on 16 vCPUs (AMD EPYC).", "relaxations with a learned potential, and not DFT (103 atoms): 21 s on one shared H100.", "rev-vdW-DF2 relaxation of a slab, 6 runs (88 to 103 atoms): 45 to 146 s each on 16 vCPUs (AMD EPYC).", "rev-vdW-DF2 single point on a slab, with a search for lower electronic states, 4 runs (88 to 103 atoms): 29 to 243 s each on 16 vCPUs (AMD EPYC).", "r²SCAN+rVV10 single point on a slab, with a search for lower electronic states, 2 runs (88 to 103 atoms): 112 to 171 s each on 16 vCPUs (AMD EPYC).", "optB88-vdW single point on a slab, with a search for lower electronic states, 2 runs (88 to 103 atoms): 32 to 47 s each on 16 vCPUs (AMD EPYC).", "RPBE single point on a slab, with a search for lower electronic states, 2 runs (88 to 103 atoms): 34 to 48 s each on 16 vCPUs (AMD EPYC).", "rev-vdW-DF2 force constants of an adsorbate by finite differences in the DFT code, 3 runs (103 atoms): 604 to 785 s each on 16 vCPUs (AMD EPYC)."]}